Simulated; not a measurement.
{"material": "amorphous Ca₀.₉Ti₀.₁O₁.₁ on 4H-SiC", "family": "amorphous insulators on GaN and silicon carbide", "design": {"channel": "4H-SiC", "host": "Ca", "guest": "Ti", "share": 0.1, "nitrogen": 0}, "what": "band alignment of amorphous Ca₀.₉Ti₀.₁O₁.₁ on 4H-SiC(0001)", "method": "The line-up is the mean of 10 stacks in r²SCAN, and the insulator's edges are the median of 6 vibrating cells in dielectric-dependent PBE0. All were quenched with the learned potential PET-MAD. The channel's edges are HSE06's, with spin–orbit coupling. The code is our DFT code, but for the channel's lattice and spin–orbit shift and the permittivity, which are VASP's. The interfaces are abrupt, with no interlayer. A stack has a gap if r²SCAN gives it over 0.3 eV at its one k-point. The others are averaged in, and the barriers are unsound if they are the majority. The optical permittivity is from r²SCAN in VASP.", "check_against_measurements": {"summary": "Barriers for holes were compared with 18 photoemission values from three groups, mostly of simple oxides on GaN. A change of insulator within one group's values was 0.63 eV off, against 1.03 eV for predicting no change, but among the metal oxides alone it was hardly better than predicting no change. Barriers for electrons failed the same check (1.6 eV off, no better than no change), and oxynitrides, the interface's own dipole and the other properties are unchecked.", "properties": {"barrier for holes": {"bar": "missed, with an error in a change of 0.63 eV, where 0.5 was allowed and predicting no change gives 1.03", "least_change_taken_as_resolved": "0.65 eV"}}, "failed": {"barrier for electrons": "an error in a change of 1.63 eV, against a bar of 0.50 and 1.60 for predicting no change"}}, "known_limit": "Against 12 measured cases on GaN and SiC, ten of this method's conduction edges were within about 0.8 eV, as often high as low. MgO's was about 3 eV too low, and that of an oxide of Al and Ti 1.5 eV too high. So a change in the barrier for electrons between insulators was no better than predicting none.", "caveats": ["By our own rule, a cell is partly crystallised if its cations' strongest Bragg peak is over half a perfect crystal's. Glassy ones have 0.15 to 0.4 of it, and some lie between.", "The hybrid's gaps of these glasses can miss those of real films by about 2 eV either way. Silica's is 9.9 eV against a measured 8.9 (Afanas'ev and Stesmans, 2000), and MgO's barriers on GaN are 2.3 eV for holes and 0.1 for electrons, against a measured 1.2 and 2.8 (Supardan and colleagues, 2019)."], "percent_of_stacks_with_a_gap": 80.0, "channel_gap_ev": 3.137, "values": {"electron_barrier_ev": -0.575, "hole_barrier_ev": 2.578, "insulator_gap_ev": 5.14}, "standard_errors_of_sampling": {"electron_barrier_ev": 0.186, "hole_barrier_ev": 0.173, "insulator_gap_ev": 0.087}, "partly_crystallised_but_counted_with_the_rest": {"stacks": "0 of 10", "cells_of_the_glass": "0 of 6"}, "definitions": "The barrier for holes is the channel's valence edge less the insulator's, and that for electrons is the insulator's conduction edge less the channel's. By our own rule, the glass's valence edge passes over one filled level for every 20 anions, which in oxides usually puts it 0.2 to 0.7 eV under the highest, and with nitrogen can put it further. Its conduction edge passes over up to as many empty levels that are spread over fewer than ten atoms.", "run_times": ["r²SCAN and HSE06 on the channel's crystal in our DFT code (8 atoms): 8 s on 16 vCPUs (Intel Xeon).", "melt, quench and vibrations of the glass with PET-MAD, 6 runs (111 atoms): 1,732 to 2,716 s each on 4 vCPUs (AMD EPYC).", "r²SCAN relaxation of the glass in our DFT code, 6 runs (111 atoms): 179 to 905 s each on 16 vCPUs (AMD EPYC, Intel Xeon).", "levels of the glass in our DFT code, once with HSE06 and twice with dielectric-dependent PBE0, 6 runs (111 atoms): 322 to 763 s each on 16 vCPUs (AMD EPYC, Intel Xeon).", "melt and quench of the insulator on the channel with PET-MAD, 10 runs (283 atoms): 867 to 1,650 s each on 16 vCPUs (AMD EPYC, Intel Xeon).", "r²SCAN relaxation of the stack in our DFT code, 10 runs (379 atoms): 303 to 1,277 s each on 16 vCPUs (AMD EPYC, Intel Xeon)."]}